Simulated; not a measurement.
{"formula": "Pd4Cu3Zn2", "space_group": "P-3m1", "property": "orbital make-up of the electronic states", "method": {"name": "r²SCAN, with Löwdin's projections of the states", "program": "our DFT code", "known_error": "In our tests on 61 crystals, our DFT code and VASP agreed within 0.05 eV on a centre and 1 point on a share nine times in ten, but another choice of orbitals often changes a share by 10 to 60% of itself, and typically moves a centre by 0.1 eV, or by 0.3 for an early metal's d and 0.7 for a metal's p."}, "notes": ["Our DFT code projects the states on free atoms' orbitals, made orthogonal by Löwdin's method, and our own script averages over energy, so counts and shares are approximate.", "A shell's centre is the mean energy of the middle 80% of its filled states, over all its element's atoms, and its marks are the means around their 10% and 90% points. Its count includes its share of the bonds, so a formally empty shell has one too.", "In our tests against measurement (in arXiv:1505.05245 and arXiv:2007.11150), r²SCAN put the d states of Zn and Cd 1.6 to 3.2 eV too high.", "Energies are from the Fermi level, and states are counted down to −12 eV, or −17 for Zn 3d. A shell may have gaps between its marks, so its centre is a mean and needn't be a level. Weight in a distant band can pull a mark far out, and the centre too.", "Densities of states are of both spins, and are converged to about 5%, except beside narrow peaks and in dips. Those at the Fermi level are averaged over about 0.1 eV, so beside a steep edge they take in its tail."], "caution": "Some of these results are doubtful; see the notes after them.", "values": {"filled_shells": {"Pd 4d": {"electrons_per_atom": 9.5, "centre_eV": -2.89, "lower_mark_eV": -4.9, "upper_mark_eV": -1.1}, "Cu 3d": {"electrons_per_atom": 9.8, "centre_eV": -2.45, "lower_mark_eV": -4.0, "upper_mark_eV": -1.3}, "Zn 3d": {"electrons_per_atom": 10.0, "centre_eV": -7.22, "lower_mark_eV": -7.3, "upper_mark_eV": -6.4}}, "states_at_the_fermi_level_per_eV_per_atom": 0.31, "mean_states_per_eV_per_atom_in_ranges_from_the_fermi_level": {"−1.5 to 0 eV": 0.99, "−0.3 to 0 eV": 0.33, "0 to 0.3 eV": 0.3, "0 to 1.5 eV": 0.26}, "shares_at_the_fermi_level_percent": {"Pd 4d": 29, "Cu 3d": 14, "Zn 3d": 1, "the rest": 57}, "states_at_the_fermi_level_per_eV_per_atom_of_its_element": {"Pd 4d": 0.2, "Cu 3d": 0.13, "Zn 3d": 0.009}}, "structure": {"cell": {"a": 4.203, "c": 7.868}, "sites": [["Pd", "2c", 0, 0, 0.3277], ["Pd", "2d", "1/3", "2/3", 0.1126], ["Cu", "1a", 0, 0, 0], ["Cu", "2d", "1/3", "2/3", 0.4616], ["Zn", "2d", "1/3", "2/3", 0.7799]], "relaxed_in": "r²SCAN", "starting_structure": "a calculated one from the Alexandria database"}, "ground_state": {"method": "r²SCAN", "program": "our DFT code", "energy_above_hull_meV_per_atom": 52, "magnetic_order": "none"}, "notes_on_the_results": {"notes": ["Within 1.5 eV of the Fermi level the density of states, per eV and atom and averaged over about 0.1 eV, is highest (2.12) at −1.40 eV. Within 1.5 eV of the Fermi level it is lowest (0.19) at +0.80 eV.", "The rest of the states lies in shells that aren't named, such as most elements' outer s, or in no orbital, as between the atoms. At the Fermi level it is so large that the named shells are a poor description. Most metals' empty p shells aren't projected on, so their neighbours' counts and shares take in part of that weight.", "The remaining notes are on the crystal's structure and ground state.", "The crystal's relaxation began in space group C2/m with 9 atoms in the primitive cell, and ended within 0.03 Å of the higher symmetry of space group P-3m1."]}, "run_times": {"this_property": ["Our DFT code, r²SCAN single point with density of states (9 atoms, 500 k-points, 2,916-point k-mesh for the density of states): 38 s on 16 vCPUs (AMD EPYC)."]}}